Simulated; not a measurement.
{"formula": "Ca3ErTi4O12", "space_group": "Pm", "property": "magnetic ground state among collinear orders", "method": {"name": "r²SCAN+U (U = 1.4 eV on Ti)", "program": "our DFT code", "known_error": "On oxides and halides with a U in our tests, it told rightly whether a magnet has a net moment or is an antiferromagnet in 158 of 184, missed measured ordered moments by 0.3 μB on average, and gave an order to 10 of 11 that really have none. Its competing phases and elements may have used any of our builds. Put on one zero, their energies agreed within 0.13 meV per atom in nine of ten, but about one magnetic run in fifty ended in another state."}, "notes": ["The moments are spins alone, and a site's is that within a sphere whose radius is about 0.4 of its atom's shortest bond.", "A label such as Ti1 counts that element's sites, in the structure's order.", "The polarisation is averaged over about 0.1 eV.", "Er is calculated as trivalent, with its 4f electrons held in the core, so their moment and levels are left out. Its PAW file is pslibrary's, regenerated with an added f projector that was set by agreement with VASP."], "caution": "Some of these results are doubtful; see the notes after them.", "structure": {"cell": {"a": 5.339, "b": 7.631, "c": 5.49, "beta": 90.19}, "sites": [["Ca", "1a", 0, 0, 0], ["Ca", "1a", 0.4794, 0, 0.4946], ["Ca", "1b", 0.5026, 0.5, 0.5955], ["Er", "1b", 0.978, 0.5, 0.1091], ["Ti", "2c", 0.4883, 0.249, 0.0441], ["Ti", "2c", 0.9938, 0.2489, 0.5493], ["O", "1a", 0.5705, 0, 0.0678], ["O", "1a", 0.9068, 0, 0.5701], ["O", "1b", 0.0765, 0.5, 0.5143], ["O", "1b", 0.3878, 0.5, 0.0206], ["O", "2c", 0.1929, 0.2122, 0.2488], ["O", "2c", 0.2916, 0.207, 0.7482], ["O", "2c", 0.7029, 0.3013, 0.3315], ["O", "2c", 0.7954, 0.3031, 0.8467]], "relaxed_in": "r²SCAN+U (U = 1.4 eV on Ti)", "starting_structure": "a guess, made by putting other elements into another crystal's structure, and relaxing or resizing it with learned potentials"}, "values": {"magnetic_order_without_4f_moments": "ferromagnetic", "kind_of_order_is_decided_in_this_method": true, "net_moment_without_4f_moments_μB_per_formula_unit": 1.0, "magnetisation_without_4f_moments_T": 0.052, "site_moments_without_4f_moments_μB": {"Ti1": 0.2, "Ti2": 0.2}, "spin_polarisation_at_fermi_level_percent_without_4f_moments": 100, "whole_band_gap_of_the_insulating_spin_eV": 3.67, "list_of_orders": [{"order": "parallel spins", "energy_meV_per_magnetic_atom": 0}, {"order": "spins opposed in all of the Ti1–Ti1 pairs at 3.83 Å, all of the Ti2–Ti2 pairs at 3.83 Å and none of the Ti1–Ti2 pairs at 3.84 Å", "energy_meV_per_magnetic_atom": 7.2}, {"order": "parallel spins (0.2 μB on only half of the Ti)", "energy_meV_per_magnetic_atom": 8.6}]}, "ground_state": {"method": "r²SCAN+U", "program": "our DFT code", "energy_above_hull_meV_per_atom": 0}, "notes_on_the_results": {"notes": ["By their coarse meshes of k-points, the list's energies can be several meV off.", "The pairs that O bridges at over 140° are Ti–O–Ti at 3.78 to 3.86 Å (147 to 153°).", "This is the lowest state found from 32 collinear starts. The list's distances and energies, per Ti, are from rougher runs with fewer k-points, on the structure relaxed from parallel spins. With the two compared states relaxed and with the full k-points, the best other state, which has no moments, lies 13.6 meV per Ti higher. An order that turns over less often, as with two layers up and two down, or unevenly, as with one spin in four, lies closer to parallel spins, at +6.7 meV per Ti with the full k-points, but isn't counted as the best other state. The list leaves out further states, from +9.3 up.", "The electrons with a U may settle in several states, and this is the lowest that a search found in this cell.", "The ground state's Fermi level lies about 0.6 eV above a gap of about 2.9 eV, with 1 electron between them for every 20 atoms. It is a half-metal, with its gap in the minority spin.", "The crystal comes out as a metal with its U, which suits insulators: a U favours moments, and an order of charges or orbitals that would open a gap can be missed."]}}